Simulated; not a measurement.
{"step": "Ta(NH2)Br5* + H* → Ta(NH2)Br4* + HBr*", "face": "ε-TaN(10-11)", "about": "Part of a network of reactions for the thermal atomic layer deposition of TaN on itself. The slab was cut from the crystal at rev-vdW-DF2's lattice (a = 5.210, c = 2.913 Å), and is 9.2 Å thick, with its lowest 58% of atoms held and N outermost. In rev-vdW-DF2 it had the lowest surface energy of 12 endings with the film's own formula, of 4 low-index faces that aren't polar, each in its smallest cell. In rev-vdW-DF2's tests of this slab with Cl, CO and an adatom, a finer k-mesh than the energies' moved an energy of adsorption by up to 0.02 eV (0.7%), a wider cell (where the site was the same) by 0.006 eV (0.3%), and more held layers by 0.03 eV (1.1%), where the percentages are of those energies' mean size. Vibrations are taken on a rigid slab, so by the reduced mass the stretch of a bond to one of its N, other than H's, can be a quarter or more too low. The film is taken to be this form of the crystal, though it may grow in another, or be amorphous.", "method": "Plane-wave PAW DFT in our DFT code. rev-vdW-DF2 made the structures and vibrations, from starts that learned potentials proposed, and r²SCAN+rVV10, optB88-vdW and RPBE are single points on those structures. optB88-vdW is close kin to rev-vdW-DF2, so their agreement shows little, and RPBE has no dispersion, so it binds large fragments too weakly. A star marks what is adsorbed. Each fragment is alone in its cell on a clean face, where a film that grows is crowded and rough. Energies are electronic, with no zero-point energy unless they say so. The slab is Ta48N48, with its lowest 56 atoms held, in a cell of 1.12 nm² by 27.5 Å, with a dipole correction. Its k-mesh is 2×2 shifted for structures and 3×3 shifted for energies, which are extrapolated from a Gaussian smearing of 0.2 eV. Each energy had a search for lower electronic states. rev-vdW-DF2's also tested for a magnet, and the other methods have spin only where it found one. Reactants and products are each at their lowest found, and apart, from runs that aren't among those timed here.", "search": "The learned potential PET-MAD began 36 scans and 80 guesses with the bonds half made, and refined the lowest.", "known_errors": ["Against 9 binding energies of H, O and small molecules on Ru, Rh and Ir, derived from measurements, the mean absolute error was 0.33 eV (29% of the mean size) in rev-vdW-DF2, 0.49 (43%) in r²SCAN+rVV10, 0.33 (29%) in optB88-vdW and 0.29 (25%) in RPBE. In rev-vdW-DF2, all of them were too strong. RPBE's error is mostly that of NH₃ and two alkanes, which it binds too weakly or not at all. In rev-vdW-DF2, 7 differences between them of over 0.2 eV (0.61 on average) were 25% off, and 100% had the right sign. So rev-vdW-DF2 missed our pass mark (0.2 eV and 25%, with differences under 50% off and 85% right in sign). Trends between faces are barely tested. No measured case had a halogen, a precursor or a large ligand, or was on Mo or a compound.", "In all 26 whole reactions that were checked against tabulated enthalpies (of metal halides, carbonyls and RuO₄), all four methods put the way from the gaseous precursor to the film too far uphill, by a mean 1.6 to 1.9 eV a molecule (47% to 57% of the mean size). Their spread doesn't show this error, and how it's shared among the steps is unknown.", "A random 162 steps were searched again on PET-MAD alone, about three times as hard and from another seed. In rev-vdW-DF2 its top was over 0.1 eV lower (about 14% of a typical barrier) in 24, and that much higher in 11. Only 10 of the lower ones were converged saddles that lead to the products, and those were at most 0.5 eV lower.", "As a test of the program alone, VASP made r²SCAN+rVV10 single points on the same structures for 1099 steps of smaller fragments without spin. Its barriers differed from our DFT code's by a mean 0.004 eV (0.6% of their mean size), and by at most 0.03."], "outcome": "Its barrier is unknown, which doesn't show that the step is slow. The search with the potential found no path from these reactants to these products.", "notes": ["Ta(NH2)Br4* has no energy, as it relaxed to Ta(NH2)Br2* + 2 Br*."], "run_times": ["a search for a fragment's poses with the learned potential PET-MAD (105 atoms): 924 s on 16 vCPUs (Intel Xeon).", "a search for a step's saddles with the learned potential PET-MAD (106 atoms): 1,363 s on 16 vCPUs (AMD EPYC)."]}